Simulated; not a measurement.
{"formula": "BaGa2Se4", "space_group": "Cccm", "property": "surface energy and band edges", "of": {"face": "(0 0 1)", "termination": "half a plane of Ba, with Se at 0.99 Å beneath it as cut"}, "method": {"name": "r²SCAN+rVV10 on a slab, with HSE06 for the band edges that are marked so", "program": "dft", "known_error": "In our tests on ten faces, ionisation energies were on average 0.4 eV off in HSE06 and 0.8 in r²SCAN, and up to 1.1 and 1.7 too low (MgO), and seven faces' affinities 0.3 and 0.4 eV off on average, and up to 0.9 and 1.2; the surface energy is untested."}, "notes": ["The cut leaves half of one plane on each side, and a face that ends in a whole plane can have very different values.", "The cut breaks 11.3 Ba–Se (3.36 to 3.37 Å) bonds per nm², for the two new faces together.", "The slab is bare and stoichiometric. A learned potential (PET-OMat) chose its cut and starting positions, from which r²SCAN+rVV10 relaxed it, with its middle held. A reconstruction may have been missed.", "The remaining notes are on the crystal's structure and ground state.", "The gap in r²SCAN+rVV10 is typically 20 to 30% too narrow, by our tests."], "structure": {"cell": {"a": 6.269, "b": 11.285, "c": 11.334}, "sites": [["Ba", "4a", 0, 0, 0.25], ["Ga", "8l", 0.0007, 0.2573, 0], ["Se", "8k", 0.25, 0.25, 0.163], ["Se", "8l", 0.2405, 0.9131, 0]], "relaxed_in": "r²SCAN+rVV10", "starting_structure": "a calculated one from the Materials Project", "slab": {"atoms": 56, "thickness_A": 22.7, "surface_cell": {"a": 6.27, "b": 11.28, "gamma": 90.0}}}, "values": {"surface_energy_J_per_m2": 0.56, "ionisation_energy_eV": 4.29, "electron_affinity_eV": 2.08, "ionisation_energy_hse06_eV": 4.58, "electron_affinity_hse06_eV": 1.77, "gap_at_face_eV": 2.21, "tensile_surface_stress_averaged_over_directions_N_per_m": -0.1, "outer_atoms_move_out_from_slab_middle_A": {"Ba": -0.54}}, "ground_state": {"method": "r²SCAN+rVV10", "program": "dft", "energy_above_hull_meV_per_atom": 0, "magnetic_order": "none"}, "run_times": {"this_property": ["The learned potential PET-OMat, first guess at the structure, which DFT may not use (14 atoms): 8 s on 4 vCPUs (AMD EPYC).", "The learned potential PET-OMat, screening and relaxations of candidate slabs, 3 runs (at most 128 atoms): from 40 s (1 face) to 5.5 min (12 faces) on 16 vCPUs (AMD EPYC), summing to 7.4 min.", "r²SCAN+rVV10 relaxation in a fixed cell (42 atoms, 6 k-points, cell with vacuum, 4 steps): 80 s on 4 vCPUs (Intel Xeon 6975P-C).", "r²SCAN+rVV10 relaxation in a fixed cell (56 atoms, 4 k-points, cell with vacuum, 5 steps): 6 s on one H100 GPU.", "r²SCAN+rVV10 single point, 4 runs: from 24 s (14 atoms, 56 k-points) to 74 s (42 atoms, 8 k-points, cell with vacuum) on 4 vCPUs, summing to 3.5 min.", "r²SCAN+rVV10 relaxation in a fixed cell, 4 runs (cell with vacuum): from 22 s (28 atoms, 6 k-points, 5 steps) to 82 s (84 atoms, 4 k-points, 5 steps) on 16 vCPUs (AMD EPYC), summing to 4.0 min.", "r²SCAN+rVV10 single point, 6 runs: from 13 s (28 atoms, 24 k-points) to 77 s (70 atoms, 8 k-points, cell with vacuum) on 16 vCPUs (AMD EPYC), summing to 3.8 min.", "r²SCAN+rVV10 single point, 2 runs (cell with vacuum): 29 s (28 atoms, 4 k-points) and 35 s (42 atoms, 2 k-points) on 4 vCPUs (AMD EPYC).", "r²SCAN+rVV10 single point with band energies, 3 runs (cell with vacuum): from 95 s (56 atoms, 8 k-points, bands at 14 k-points) to 3.0 min (84 atoms, 4 k-points, bands at 12 k-points) on 16 vCPUs (AMD EPYC), summing to 7.1 min.", "r²SCAN+rVV10 single point with band energies, 2 runs (14 atoms, 24 k-points, bands at 1 k-point): 11 to 15 s each on 4 vCPUs (AMD EPYC).", "HSE06 single point with band energies (14 atoms, 24 k-points, bands at 2 k-points): 25 s on 16 vCPUs (AMD EPYC).", "HSE06 single point, 3 runs (cell with vacuum): from 49 s (28 atoms, 4 k-points) to 2.3 min (56 atoms, 2 k-points) on 16 vCPUs (AMD EPYC), summing to 4.3 min.", "Together these used 7.6 vCPU-hours and 6 s of an H100.", "These runs were for 3 cuts of its faces together."]}}